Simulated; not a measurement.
{"formula": "AgInO2", "space_group": "R-3m", "property": "the gap in a hybrid whose exact exchange follows the crystal's screening at every distance", "method": {"name": "a range-separated dielectric-dependent hybrid, starting from the crystal as relaxed in r²SCAN", "program": "dft", "run_in": "DD-RSH-CAM with spin–orbit coupling", "in_general": "DD-RSH-CAM (Chen et al., 2018, Phys. Rev. Materials 2, 073803) has full exact exchange at short range, and at long range a share 1/ε∞, by r²SCAN. Elements beyond Ni bring spin–orbit coupling, except beside some lanthanides. Zero-point motion is omitted. On 37 semiconductors without O or Cu, at measured cells, its mean error was 0.16 eV, and plain HSE06's 0.22. Many oxides' gaps are 0.5 to 1 eV too wide. The DFT code gives the permittivity, the screening and the levels. Our own scripts fit the range, and find the band edges, taking levels between the k-mesh's points from a like hybrid of shorter range."}, "notes": ["The DFT code calculated the crystal as relaxed in r²SCAN, with no atom moved, and made its orbitals self-consistent in the dielectric-dependent hybrid DD-RSH-CAM. Here its share of exact exchange falls from 100% at short range to 19.7% at long range, and the rest is PBE's. The share is half way down when two electrons are 0.35 Å apart."], "values": {"band_gap_by_DD-RSH-CAM_in_eV": 2.35, "excess_of_the_least_direct_gap_over_the_band_gap_by_DD-RSH-CAM_in_eV": 0.96, "electronic_permittivity_by_r²SCAN": 5.08, "inverse_range_of_the_screening_in_Å⁻¹": 1.37}, "structure": {"cell": {"a": 3.284, "c": 18.951}, "sites": [["Ag", "3a", 0, 0, 0], ["In", "3b", 0, 0, 0.5], ["O", "6c", 0, 0, 0.11]], "relaxed_in": "r²SCAN", "starting_structure": "a measured one from the Crystallography Open Database"}, "notes_on_the_results": {"notes": ["The share at long range is the inverse of the electronic permittivity, which by perturbation theory in r²SCAN is 5.08, the mean of the principal values 4.86, 5.19 and 5.19.", "The inverse range, μ = 1.37 Å⁻¹, is fitted to the screening, as calculated at 240 wavevectors in the random-phase approximation on r²SCAN's bands.", "Band gap in DD-RSH-CAM, with spin–orbit coupling: 2.35 eV, indirect, from a point near k = (0.16, 0.42, 1) to Γ. The least direct gap is 3.31 eV, at Γ. Without the coupling the band gap is 2.36 eV. Here k is in the reciprocal axes of the conventional cell."]}, "run_times": {"this_calculation": ["r²SCAN DFPT permittivity and Born charges with their ground state (4 atoms, 256 k-points, 256-point k-mesh for the density and further k-points of its own for the field's response): 15 s on 4 vCPUs (AMD EPYC).", "RPA@r²SCAN dielectric matrix at one q-point with its ground state (4 atoms, 16 k-points, 530 empty bands, 150 eV screening cutoff): 3 s on 4 vCPUs (AMD EPYC).", "DD-RSH-CAM single point (4 atoms, 256 k-points): 9 s on 16 vCPUs (AMD EPYC).", "DD-RSH-CAM's screened stand-in single point with band energies (4 atoms, 256 k-points, bands at 3 k-points): 20 s on 16 vCPUs (AMD EPYC).", "r²SCAN+SOC single point with band energies (4 atoms, 256 k-points, with a search for the band edges over many further k-points): 6 s on 4 vCPUs (AMD EPYC).", "DD-RSH-CAM+SOC single point (4 atoms, 256 k-points): 65 s on 16 vCPUs (Intel Xeon).", "DD-RSH-CAM's screened stand-in+SOC single point with band energies (4 atoms, 256 k-points, bands at 2 k-points): 1.8 min on 16 vCPUs (Intel Xeon).", "Together these used 55 vCPU-minutes."]}}